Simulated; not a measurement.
{"material": "amorphous SiO₂/largely crystalline HfO₂ with an oxide layer of La", "family": "dipole layers between amorphous silica and largely crystalline hafnia", "design": {"dopant": "La", "codopant": null, "share": 50}, "added_cations_1e14_per_cm2": {"La": 7.26}, "method": "Learned potentials made this structure. NEP89 quenched the two films, and PET-MAD relaxed them, and then, with every mass set to 25 u, melted the middle of the stack at 5000 K, held it at 3200 K for 4.5 ps, cooled it to 1400 K in 9 ps and then to 100 K, and relaxed it. r²SCAN at 500 eV (PAW, Γ point, dipole correction) then relaxed it for up to 12 steps, towards 0.12 eV/Å. Atoms tagged 0 stayed where the potentials put them, and those tagged 2 moved as one body. The undoped stacks' and crystalline oxides' values were calculated beforehand in the DFT code, with the same PAW files. A threshold shift is the vacuum step of a blank, which is the same stack with a layer of HfO₂, less this stack's.", "check_against_measurements": "This method missed its check: for six elements, differences between mean shifts were 0.32 V off, where 0.25 was allowed and predicting no change gives 0.44. That supports a large change's direction, and not its size. The other quantities are unchecked.", "limits": "There is no silicon channel, gate metal or fixed charge, and the layer was put at the interface by hand. The potentials have no explicit long-range electrostatics. PET-MAD's energies favour large dipoles more than r²SCAN's do, so it probably exaggerates differences between layers. The slab's free faces can set its gap. The melt's height is fixed by an assumed volume for each oxide, which the added thickness mostly repeats.", "note": "This is one small glass. Its step scatters from glass to glass by 0.6 to 1.2 V, depending on the layer, so only the mean of many is a prediction. A state's shares are as the DFT code divides it among the atoms, and another division would give other shares.", "zero_of_the_shifts": "The blank only adds HfO₂ to HfO₂, which should shift nothing, yet its vacuum step lies 0.26 ± 0.05 V from that of the stack with no layer, for an unknown cause. So the zero of these shifts is unsure by about that much, and those from the blank were mostly more negative than the measured ones.", "threshold_shift_of_all_cells_V": {"mean": -0.573, "standard_error": 0.06, "cells": 127, "mean_from_the_stack_with_no_layer": -0.309}, "r2SCAN": {"vacuum_step_hafnia_less_silica_eV": -1.562, "slab_gap_eV": 4.131, "highest_filled_state_shares": {"Si": 0.0, "O": 0.92, "Hf": 0.03, "La": 0.05}, "lowest_empty_state_shares": {"Si": 0.0, "O": 0.42, "Hf": 0.55, "La": 0.03}, "threshold_shift_V": -0.132, "largest_force_left_eV_per_angstrom": 0.117, "dopants": {"La": {"effective_coordination_number": 5.11, "oxygen_bond_angstrom": 2.407, "share_of_its_oxygens_on_Si": 0.4, "share_of_its_oxygens_on_Hf": 0.6}}, "Si_O_Si_bridges": 43, "oxygens_on_one_Si": 10, "O_O_bonds": 0}, "structure_from_the_learned_potentials": {"cell_angstrom": [10.5, 10.5, 30.0], "elements": "Si O O O O O Si O O O O O Si Si O Si O O O Si O O O Si O Si Si Si O O Si Si O Si Si Si O O O Si Si O Si O O Si O O O O O Si O Si O O O O Si O Si O Si O O O O O O O O O O O O O O O Hf Hf O O O O O Hf Hf Hf Hf O O O O O O O Hf O Hf Hf O Hf O Hf Hf O O O O O Hf O O O O O O Hf O O O Hf O O Hf Hf O Hf O O Hf O Hf Hf O Hf O O O O O O Hf Hf O O O O O La La O La La O La O O La O O O La La", "tags": "11011111001111111000010010000111011000100000100000101010101000101110011111122212122121211121221121222221222111211212211212111112221221221112221111111111111111111111", "positions_angstrom": [[4.27, 1.574, 14.294], [2.991, 4.926, 13.534], [5.498, 1.942, 8.042], [6.382, 8.382, 12.405], [5.779, 1.577, 14.913], [2.768, 6.006, 10.968], [1.96, 6.198, 9.566], [4.972, 4.72, 15.308], [8.62, 5.064, 6.942], [3.021, 6.167, 8.249], [10.42, 10.48, 12.59], [0.469, 8.84, 16.616], [6.138, 9.397, 11.134], [3.437, 4.361, 15.022], [3.279, 2.732, 14.924], [10.436, 6.493, 13.034], [8.661, 4.709, 15.366], [2.45, 4.68, 6.04], [6.457, 4.384, 8.271], [3.416, 8.642, 6.503], [3.221, 0.674, 7.682], [8.47, 5.828, 9.387], [1.993, 8.897, 7.299], [6.089, 3.212, 7.22], [10.482, 4.86, 13.373], [8.752, 9.887, 7.564], [2.376, 6.126, 6.734], [6.188, 8.374, 8.054], [5.011, 3.895, 6.216], [3.874, 1.73, 10.15], [2.884, 6.242, 12.584], [3.796, 0.842, 11.483], [9.232, 0.253, 6.265], [9.711, 5.421, 10.338], [9.962, 3.517, 12.559], [0.744, 7.982, 7.826], [3.233, 3.182, 8.035], [9.786, 8.64, 7.737], [1.164, 7.62, 9.367], [7.53, 5.58, 8.058], [8.826, 3.444, 6.844], [0.48, 1.343, 7.882], [0.002, 1.269, 6.323], [3.533, 9.895, 5.473], [0.673, 5.164, 9.606], [3.462, 3.5, 6.436], [7.404, 2.807, 6.372], [4.726, 8.61, 7.437], [8.807, 0.345, 8.884], [3.287, 2.171, 5.529], [9.361, 4.048, 11.15], [3.953, 1.818, 8.584], [7.064, 5.497, 17.324], [2.821, 0.724, 6.076], [4.11, 7.221, 12.913], [9.991, 2.781, 5.916], [7.203, 0.045, 11.451], [9.069, 2.975, 8.386], [5.701, 7.256, 13.378], [6.768, 6.92, 7.636], [9.789, 1.638, 8.943], [0.836, 6.633, 6.896], [0.717, 1.107, 11.772], [7.237, 9.408, 7.39], [4.601, 9.969, 11.294], [10.498, 1.566, 10.386], [9.742, 7.42, 14.119], [3.229, 7.18, 5.822], [1.272, 0.677, 5.562], [9.898, 6.562, 11.497], [6.457, 5.87, 13.197], [6.189, 8.627, 9.679], [0.745, 7.165, 18.533], [6.357, 8.266, 17.629], [3.227, 6.985, 18.658], [9.934, 5.359, 24.478], [1.877, 5.365, 24.517], [7.446, 3.617, 22.709], [2.209, 1.84, 19.103], [0.729, 0.11, 24.098], [5.682, 7.801, 14.925], [9.972, 3.609, 22.52], [1.879, 8.859, 24.517], [0.939, 1.816, 20.616], [4.679, 5.371, 24.459], [10.141, 0.078, 20.328], [3.31, 8.864, 22.982], [10.176, 3.577, 20.34], [1.648, 5.301, 18.221], [8.761, 8.917, 20.88], [4.681, 1.87, 24.46], [3.174, 8.777, 16.596], [9.971, 7.111, 22.521], [4.72, 7.116, 22.5], [8.856, 1.821, 20.732], [8.902, 3.85, 18.823], [8.562, 5.367, 23.005], [5.601, 5.861, 19.611], [8.562, 1.867, 23.005], [0.73, 7.112, 24.099], [7.448, 7.119, 22.709], [5.97, 0.119, 24.092], [4.679, 8.868, 24.456], [4.291, 7.146, 20.4], [0.731, 3.611, 24.1], [2.191, 0.111, 22.699], [4.719, 3.614, 22.504], [8.8, 5.361, 20.909], [0.764, 8.921, 20.241], [3.305, 0.062, 18.793], [5.972, 3.618, 24.092], [0.767, 5.298, 20.166], [5.81, 8.616, 20.466], [7.119, 5.369, 24.522], [6.11, 0.187, 19.01], [2.194, 3.614, 22.702], [9.935, 8.867, 24.477], [1.866, 8.862, 18.156], [0.905, 3.28, 18.419], [1.881, 1.86, 24.517], [3.45, 5.378, 20.95], [5.972, 7.119, 24.089], [6.411, 3.496, 19.753], [0.439, 0.723, 15.287], [7.514, 5.266, 19.236], [9.746, 0.026, 16.709], [3.358, 8.903, 20.88], [3.311, 1.864, 22.985], [7.122, 1.87, 24.527], [7.444, 0.12, 22.71], [4.579, 3.818, 20.338], [7.119, 8.87, 24.523], [3.31, 5.366, 22.985], [4.616, 10.403, 20.334], [2.191, 7.114, 22.698], [8.562, 8.87, 23.003], [8.803, 10.286, 18.687], [3.383, 3.603, 18.775], [0.808, 0.358, 18.391], [4.718, 0.117, 22.504], [9.939, 1.861, 24.473], [9.97, 0.107, 22.518], [10.173, 7.147, 20.298], [7.345, 8.898, 19.237], [0.173, 5.362, 16.912], [8.906, 1.885, 16.694], [4.369, 1.784, 12.674], [8.215, 9.78, 15.663], [0.789, 2.568, 12.524], [8.981, 6.784, 16.324], [1.634, 9.396, 14.582], [1.52, 7.03, 13.053], [8.31, 0.187, 13.42], [7.598, 1.947, 18.557], [2.229, 0.501, 11.718], [4.981, 6.402, 16.964], [3.782, 1.861, 20.717], [3.643, 0.123, 14.607], [6.934, 3.965, 14.284], [8.848, 2.653, 13.361], [8.532, 7.142, 18.989], [2.664, 4.982, 16.305], [10.423, 3.357, 15.841], [5.365, 9.787, 16.17]]}, "structure_after_r2SCAN": {"cell_angstrom": [10.5, 10.5, 30.0], "elements": "Si O O O O O Si O O O O O Si Si O Si O O O Si O O O Si O Si Si Si O O Si Si O Si Si Si O O O Si Si O Si O O Si O O O O O Si O Si O O O O Si O Si O Si O O O O O O O O O O O O O O O Hf Hf O O O O O Hf Hf Hf Hf O O O O O O O Hf O Hf Hf O Hf O Hf Hf O O O O O Hf O O O O O O Hf O O O Hf O O Hf Hf O Hf O O Hf O Hf Hf O Hf O O O O O O Hf Hf O O O O O La La O La La O La O O La O O O La La", "tags": "11011111001111111000010010000111011000100000100000101010101000101110011111122212122121211121221121222221222111211212211212111112221221221112221111111111111111111111", "positions_angstrom": [[3.866, 1.502, 14.306], [2.756, 4.814, 13.378], [5.498, 1.942, 8.042], [6.205, 8.339, 12.385], [5.267, 1.52, 15.13], [2.664, 5.952, 10.927], [1.909, 6.17, 9.52], [4.583, 4.519, 15.209], [8.62, 5.064, 6.942], [3.021, 6.167, 8.249], [10.379, 10.338, 12.427], [0.043, 8.768, 16.514], [6.022, 9.373, 11.117], [3.032, 4.241, 14.899], [2.779, 2.625, 14.816], [10.252, 6.42, 12.99], [8.096, 4.649, 15.115], [2.45, 4.68, 6.04], [6.457, 4.384, 8.271], [3.416, 8.642, 6.503], [3.221, 0.674, 7.682], [8.434, 5.827, 9.381], [1.993, 8.897, 7.299], [6.089, 3.212, 7.22], [10.232, 4.799, 13.366], [8.752, 9.887, 7.564], [2.376, 6.126, 6.734], [6.188, 8.374, 8.054], [5.011, 3.895, 6.216], [3.915, 1.772, 10.157], [2.698, 6.188, 12.53], [3.736, 0.861, 11.468], [9.232, 0.253, 6.265], [9.678, 5.357, 10.28], [9.775, 3.442, 12.518], [0.744, 7.982, 7.826], [3.233, 3.182, 8.035], [9.786, 8.64, 7.737], [1.144, 7.608, 9.362], [7.53, 5.58, 8.058], [8.826, 3.444, 6.844], [0.48, 1.343, 7.882], [0.002, 1.269, 6.323], [3.533, 9.895, 5.473], [0.62, 5.137, 9.513], [3.462, 3.5, 6.436], [7.404, 2.807, 6.372], [4.726, 8.61, 7.437], [8.807, 0.345, 8.884], [3.287, 2.171, 5.529], [9.316, 3.975, 11.063], [3.953, 1.818, 8.584], [6.562, 5.455, 17.127], [2.821, 0.724, 6.076], [3.87, 7.217, 12.88], [9.991, 2.781, 5.916], [7.085, 0.017, 11.437], [9.069, 2.975, 8.386], [5.473, 7.179, 13.285], [6.768, 6.92, 7.636], [9.789, 1.638, 8.943], [0.836, 6.633, 6.896], [0.644, 1.072, 11.75], [7.237, 9.408, 7.39], [4.495, 9.965, 11.254], [10.484, 1.597, 10.373], [9.518, 7.422, 13.981], [3.229, 7.18, 5.822], [1.272, 0.677, 5.562], [9.825, 6.495, 11.433], [6.135, 5.761, 12.994], [6.137, 8.607, 9.672], [0.242, 7.092, 18.408], [5.817, 8.152, 17.505], [2.688, 6.929, 18.454], [9.326, 5.302, 24.257], [1.269, 5.308, 24.296], [6.837, 3.56, 22.488], [1.624, 1.793, 18.903], [0.121, 0.053, 23.877], [5.483, 7.627, 14.855], [9.363, 3.552, 22.299], [1.27, 8.802, 24.296], [0.355, 1.787, 20.421], [4.07, 5.314, 24.238], [9.558, 0.038, 20.124], [2.701, 8.807, 22.762], [9.569, 3.506, 20.122], [1.092, 5.242, 18.017], [8.176, 8.861, 20.686], [4.072, 1.813, 24.24], [2.739, 8.666, 16.434], [9.363, 7.054, 22.3], [4.112, 7.059, 22.279], [8.251, 1.76, 20.514], [8.32, 3.766, 18.584], [7.954, 5.31, 22.784], [5.031, 5.782, 19.39], [7.953, 1.81, 22.784], [0.121, 7.055, 23.878], [6.839, 7.062, 22.488], [5.362, 0.062, 23.871], [4.071, 8.811, 24.236], [3.747, 7.085, 20.19], [0.122, 3.554, 23.878], [1.583, 0.054, 22.478], [4.111, 3.557, 22.283], [8.211, 5.292, 20.694], [0.17, 8.88, 20.051], [2.728, 0.012, 18.583], [5.363, 3.561, 23.871], [0.176, 5.202, 19.959], [5.236, 8.572, 20.296], [6.511, 5.312, 24.301], [5.524, 0.101, 18.778], [1.585, 3.557, 22.481], [9.326, 8.81, 24.256], [1.404, 8.75, 18.021], [0.333, 3.215, 18.175], [1.272, 1.803, 24.296], [2.871, 5.332, 20.733], [5.363, 7.062, 23.868], [5.817, 3.428, 19.5], [-0.166, 0.531, 15.043], [6.952, 5.199, 19.015], [9.278, -0.087, 16.594], [2.769, 8.836, 20.634], [2.702, 1.806, 22.764], [6.513, 1.813, 24.306], [6.835, 0.063, 22.49], [4.0, 3.769, 20.118], [6.51, 8.813, 24.302], [2.701, 5.309, 22.764], [4.031, 10.347, 20.117], [1.582, 7.057, 22.477], [7.953, 8.812, 22.782], [8.216, 10.237, 18.501], [2.797, 3.557, 18.573], [0.231, 0.329, 18.224], [4.11, 0.06, 22.283], [9.33, 1.804, 24.252], [9.361, 0.05, 22.297], [9.609, 7.079, 20.092], [6.79, 8.838, 19.078], [-0.358, 5.359, 16.706], [8.352, 1.738, 16.462], [4.268, 1.765, 12.722], [7.827, 9.52, 15.548], [0.596, 2.487, 12.59], [8.358, 6.77, 16.06], [1.251, 9.217, 14.495], [1.33, 6.948, 13.037], [8.291, -0.021, 13.351], [6.978, 1.88, 18.273], [2.168, 0.562, 11.638], [4.458, 6.304, 16.784], [3.188, 1.805, 20.503], [3.229, 0.032, 14.448], [6.473, 3.773, 13.975], [8.604, 2.595, 13.246], [7.991, 7.088, 18.788], [2.204, 4.942, 16.101], [9.841, 3.312, 15.724], [4.949, 9.681, 16.03]]}, "run_times": ["melt and quench of 2 cells with the learned potential PET-MAD, 64 runs (164 atoms): 2,375 to 5,383 s each on 4 vCPUs (AMD EPYC, Intel Xeon).", "r²SCAN relaxation, 128 runs (164 atoms): 133 to 978 s each on 16 vCPUs (AMD EPYC, Intel Xeon).", "HSE06 single point, 4 runs (164 atoms): 462 to 799 s each on 16 vCPUs (AMD EPYC, Intel Xeon)."]}